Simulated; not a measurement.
{"formula": "Ru9Zn7Sb8", "space_group": "Fm-3m", "property": "dilute substitutional solute", "of": {"solute": "Te"}, "method": {"name": "r²SCAN supercell, relaxed in a fixed cell and corrected for its strain", "program": "dft", "known_error": "In pure non-magnetic metals, plain r²SCAN missed 22 measured heats of solution by 0.13 eV on average and up to 0.5, 32 changes of volume by 0.6 Å³ and up to 3.8, with transition metals' the worst, and 18 bindings with a vacancy by 0.07 eV and up to 0.2, and all three heats at saturation were 0.3 to 0.7 eV too high; no compound was checked."}, "notes": ["One atom of Te took the place of one of Sb or Zn or Ru in a supercell of 96 atoms that repeats every 11.9 Å, and the atoms were relaxed in the fixed cell. Each of six unlike sites was calculated.", "An element's sites are numbered in the order in which the structure lists them.", "The values leave out spin–orbit coupling."], "structure": {"cell": {"a": 11.904}, "sites": [["Ru", "4a", 0, 0, 0], ["Ru", "32f", 0.3765, 0.3765, 0.3765], ["Zn", "4b", 0.5, 0.5, 0.5], ["Zn", "24d", 0, 0.25, 0.25], ["Sb", "8c", 0.25, 0.25, 0.25], ["Sb", "24e", 0.2263, 0, 0]], "relaxed_in": "r²SCAN", "starting_structure": "a measured one from the Crystallography Open Database"}, "values": {"replaces": "Sb", "site": ["Sb", "8c", 0.25, 0.25, 0.25], "heat_of_solution_from_its_element_eV": -0.5, "chemical_potential_of_the_replaced_atom_for_that_heat_from_its_element_eV": -0.47, "heat_of_solution_at_saturation_eV": 0.4, "change_of_volume_Å3_per_solute_atom": -0.1}, "ground_state": {"method": "r²SCAN", "program": "dft", "energy_above_hull_meV_per_atom": 0, "magnetic_order": "none"}, "notes_on_the_results": {"notes": ["Its heat of solution on Sb1 is −0.50 eV, counted from trigonal Te (space group P3_121), so dissolving it gives off heat. That is for the growth of the host that favours the solute most, with a chemical potential, counted from the element at 0 K, of −0.47 eV for Sb, in equilibrium with elemental Ru and solid RuZn₃ from the Materials Project. The heat would be −0.47 eV on Sb2, 0.57 eV on Zn1, 1.23 eV on Zn2, 1.71 eV on Ru2 and 2.48 eV on Ru1, in the growth that favours each. So those differences needn't be site preferences. The Te prefers the site of Sb1 to that of Zn1 by 1.12 eV where the host is grown poorest in Sb, the site of Sb1 to that of Zn1 by 1.03 eV where it is poorest in Zn, and the site of Sb1 to that of Zn1 by 1.06 eV where it is poorest in Ru. At saturation the heat on Sb1 is 0.40 eV, with chemical potentials, counted from the elements at 0 K, of −0.86 eV for Te and −0.43 eV for Sb, in equilibrium with elemental Ru, solid RuSb₂ from the Materials Project and solid ZnTe from the Materials Project. The higher the heat at saturation, the less dissolves.", "With the Te on Sb1, relaxing moves the nearest atoms: 4 Ru by 0.03 Å inwards; 6 Zn by 0.03 Å outwards. The Te stays on the site, and as nearest neighbours has 4 Ru at 2.57 Å and 6 Zn at 3.01 Å. By the cell's stress and the host's bulk modulus, each atom of Te would hardly change the crystal's volume, by −0.1 Å³. This state has no moments, and no run started with one on the solute.", "On Sb2 the Te would change the volume by +0.5 Å³, and has 5 Ru at 2.70 Å and 4 Zn at 3.05 Å. On Zn1 it would change the volume by +11.3 Å³, and has 8 Ru at 2.58 Å. On Zn2 it would change the volume by +9.9 Å³, and has 4 Ru at 2.52 Å and 6 Sb at 3.14 Å. On Ru2 it would change the volume by +18.7 Å³, and has 4 Zn at 2.64 to 2.81 Å, 3 Ru at 2.65 Å and 4 Sb at 3.07 Å.", "No site between the atoms was calculated. Each cell was relaxed again after the Te had been pushed 0.3 Å off its place, so that no symmetry could hold it. That gained no more than 0.02 eV. A lower form may still have been missed. Zero-point motion and the entropy of vibrations are left out."]}, "run_times": {"this_property": ["Choice of a supercell: 2 s on 16 vCPUs (AMD EPYC).", "r²SCAN single point, 15 runs: from 12 s (24 atoms, 500 k-points) to 4.0 min (96 atoms, 3×3×3 k-mesh, spin-polarised) on 16 vCPUs, summing to 29 min.", "r²SCAN relaxation in a fixed cell, 18 runs (96 atoms, 3×3×3 k-mesh): from 59 s (5 steps) to 9.9 min (7 steps) on 16 vCPUs, summing to 62 min.", "Together these used 24 vCPU-hours.", "Its runs, timed or not, include those on the perfect crystal, but not any shared ones behind its elements' energies and its competing phases."]}}